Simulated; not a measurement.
{"formula": "Ga4GeSb2Te", "space_group": "I-42m", "property": "point defect", "of": {"defect": "Ge on Sb's site"}, "method": {"name": "r²SCAN+rVV10 supercell at one k-point, searched from several starting structures in PBEsol, corrected for its size, and set against HSE06's band edges", "program": "VASP 6.6.1, with our DFT code for the band edges and the permittivity, and pydefect 0.10.1 for the correction", "known_error": "This sort of defect wasn't checked systematically, but donors' levels deeper than 0.1 eV were 0.4 eV from measured ones on average, and anion vacancies' 0.6 eV; formation energies were 0.5 eV off for Schottky and Frenkel pairs, nearly all in halides, and a like calculation of neutral oxygen vacancies was 0.8 eV off."}, "notes": ["Charges from +1 to −1 were calculated, in a supercell of 48 atoms whose images lie 11.3 Å apart. There, at one mean-value k-point, away from Γ, VASP relaxed eight defect structures with PBEsol, and then, with r²SCAN+rVV10, the best at each charge that the defect held. A relaxation stops, often at its first step in the second functional, once it is predicted to gain under 4 meV more in the first or 8 meV in the second, and that gain is counted. One that runs out of steps may have up to 50 meV left. The size correction (after Kumagai and Oba) uses a static permittivity of 16.1 to 16.5 by axis.", "Only the nearest neighbours are listed, so longer bonds may be left out.", "The remaining notes are on the crystal's structure and ground state.", "The ground state's two gaps alone don't show whether spin–orbit coupling has inverted the bands.", "Without spin–orbit coupling, a narrow gap in r²SCAN+rVV10 of a compound of Sb, Te, Hg or Tl can be too wide as well as too narrow.", "With spin–orbit coupling a gap in r²SCAN+rVV10 is usually too narrow, unless the bands are inverted, so it needn't be nearer the real one than the gap without."], "values": {"host_band_gap_eV": 0.91, "stable_charges": [0, -1], "transition_levels": [{"charges": "0/-1", "above_valence_band_eV": 0.01, "below_conduction_band_eV": 0.9, "kind": "shallow acceptor"}], "formation_energy_with_fermi_level_at_valence_band_top_eV": {"0": 0.35, "-1": 0.37}, "formation_energy_with_fermi_level_in_mid_gap_eV": -0.09, "growth_for_these_energies": {"favours_the_defect": "most", "chemical_potentials_from_elements_at_0_K_eV": {"Ge": 0.0, "Sb": -0.41}, "in_equilibrium_with": ["the phases into which the crystal would decompose, in its place", "elemental Ga", "elemental Ge", "solid GaSb from the Materials Project"]}, "opposite_growth": {"chemical_potentials_from_elements_at_0_K_eV": {"Ge": -0.01, "Sb": -0.35}, "in_equilibrium_with": ["the phases into which the crystal would decompose, in its place", "solid GaSb from the Materials Project", "solid Ga₂GeTe from Alexandria", "solid GaTe from the Materials Project"], "adds_to_formation_energy_eV": 0.07}}, "structure": {"cell": {"a": 6.022, "c": 12.047}, "sites": [["Ga", "8i", 0.228, 0.228, 0.1223], ["Ge", "2a", 0, 0, 0], ["Sb", "4d", 0, 0.5, 0.25], ["Te", "2b", 0, 0, 0.5]], "relaxed_in": "r²SCAN+rVV10", "starting_structure": "a calculated one, made by putting other elements into a structure from the Materials Project or the Crystallography Open Database and relaxing it with the learned potential PET-OMat"}, "ground_state": {"method": "r²SCAN+rVV10", "program": "our DFT code", "energy_above_hull_meV_per_atom": 5, "magnetic_order": "none"}, "notes_on_the_results": {"notes": ["Aligned by the mean electrostatic potential, HSE06's valence-band top lies 0.13 eV below r²SCAN+rVV10's, and its conduction-band bottom 0.23 eV above r²SCAN+rVV10's, whose gap is 0.55 eV with the supercell's settings. These values leave out spin–orbit coupling, which narrows the ground state's gap by 0.19 eV. Unless it is said below, a deep level stays put while those edges move, so its depth changes by that edge's shift.", "The level (0/−1) is shallow: no deeper state of its hole was found by a search that began in PBEsol, and a hydrogen-like model with a calculated band mass of 0.26 free-electron masses binds it by roughly 0.013 eV.", "At a charge of −1, it has 4 Ga at 2.45 Å, where Sb had 4 Ga at 2.63 Å.", "These energies put the crystal 5 meV per atom above its competing phases of other formulas, which is within the functional's error, so it is taken as level with them, which narrows the chemical potentials' range or fixes them.", "With the Fermi level less than 0.54 eV below the conduction-band bottom its energy is below zero, so it would form until it had pushed the Fermi level back."]}, "run_times": {"this_property": ["Our DFT code, r²SCAN single point, 2 runs (8 atoms): 8 s (75 k-points) and 9 s (200 k-points) on 4 vCPUs (Intel Xeon).", "Our DFT code, r²SCAN single point with band energies, 3 runs (8 atoms, 5×5×5 k-mesh): from 9 s (bands at 4 k-points) to 20 s (bands at 70 k-points) on 4 vCPUs (Intel Xeon), summing to 39 s.", "Our DFT code, HSE06 single point with band energies (8 atoms, 75 k-points, bands at 1 k-point): 53 s on 16 vCPUs (AMD EPYC).", "Our DFT code, r²SCAN DFPT Γ-point phonons, permittivity and Born charges with their ground state (8 atoms, 200 k-points, further k-points of its own for the field's response): 2.4 min on 16 vCPUs (Intel Xeon).", "pydefect, finite-size charge corrections, 7 runs: 2 to 3 s each on 4 vCPUs, summing to 18 s.", "Its runs, timed or not, include those on the perfect crystal, and any on an element, but not those behind its hull of competing phases."]}}